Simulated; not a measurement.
{"material": "amorphous SiO₂/largely crystalline HfO₂ with an oxide layer of Tc", "family": "dipole layers between amorphous silica and largely crystalline hafnia", "design": {"dopant": "Tc", "codopant": null, "share": 50}, "added_cations_1e14_per_cm2": {"Tc": 7.26}, "method": "Learned potentials made this structure. NEP89 quenched the two films, and PET-MAD relaxed them, and then, with every mass set to 25 u, melted the middle of the stack at 5000 K, held it at 3200 K for 4.5 ps, cooled it to 1400 K in 9 ps and then to 100 K, and relaxed it. r²SCAN at 500 eV (PAW, Γ point, dipole correction) then relaxed it for up to 12 steps, towards 0.12 eV/Å. Atoms tagged 0 stayed where the potentials put them, and those tagged 2 moved as one body. The undoped stacks' and crystalline oxides' values were calculated beforehand in the DFT code, with the same PAW files. A threshold shift is the vacuum step of a blank, which is the same stack with a layer of HfO₂, less this stack's. In trials with Tc alone, no chain of bonds joined the silica to the hafnia in 8 of 11 cells. The shift of such a cell is that of two separate faces with the oxide between them, and not of a bonded gate stack.", "check_against_measurements": "This method missed its check: for six elements, differences between mean shifts were 0.32 V off, where 0.25 was allowed and predicting no change gives 0.44. That supports a large change's direction, and not its size. The other quantities are unchecked. No measured shift was compared for Tc.", "limits": "There is no silicon channel, gate metal or fixed charge, and the layer was put at the interface by hand. The potentials have no explicit long-range electrostatics. PET-MAD's energies favour large dipoles more than r²SCAN's do, so it probably exaggerates differences between layers. The slab's free faces can set its gap. The melt's height is fixed by an assumed volume for each oxide, which the added thickness mostly repeats.", "note": "This is one small glass. Its step scatters from glass to glass by 0.6 to 1.2 V, depending on the layer, so only the mean of many is a prediction. A state's shares are as the DFT code divides it among the atoms, and another division would give other shares.", "zero_of_the_shifts": "The blank only adds HfO₂ to HfO₂, which should shift nothing, yet its vacuum step lies 0.26 ± 0.05 V from that of the stack with no layer, for an unknown cause. So the zero of these shifts is unsure by about that much, and those from the blank were mostly more negative than the measured ones.", "r2SCAN": {"vacuum_step_hafnia_less_silica_eV": -1.451, "slab_gap_eV": 1.509, "highest_filled_state_shares": {"O": 0.95, "Si": 0.0, "Hf": 0.04, "Tc": 0.0}, "lowest_empty_state_shares": {"O": 0.47, "Si": 0.02, "Hf": 0.0, "Tc": 0.51}, "threshold_shift_V": -0.194, "largest_force_left_eV_per_angstrom": 0.155, "dopants": {"Tc": {"effective_coordination_number": 3.86, "oxygen_bond_angstrom": 1.716, "share_of_its_oxygens_on_Si": 0.12, "share_of_its_oxygens_on_Hf": 0.25}}, "Si_O_Si_bridges": 46, "oxygens_on_one_Si": 4, "O_O_bonds": 0}, "structure_from_the_learned_potentials": {"cell_angstrom": [10.5, 10.5, 33.0], "elements": "O O O O O O Si Si Si O O O Si O Si Si Si Si O O O O O Si O O O Si O O Si O O O Si O O O Si O O Si O O O O O Si Si O Si O O O O O Si O O Si O Si O Si Si Si O O Si O O O O Hf Hf O Hf Hf O O Hf O O O Hf O O O O O O O Hf O Hf O O O O O Hf Hf O O O Hf Hf Hf O Hf O Hf O O O Hf O Hf O O O O O Hf O O O O O Hf O O Hf O Hf O O O Hf O O Hf Hf O O O O O O O O O Tc Tc O O Tc Tc Tc O O O Tc O O O O O O Tc O O O O O O Tc O O O", "tags": "110011000000110100011000011101011011011011000001000010111000010101010111122221121222212121222121212221222112111121121212212111122212111111112212111111111111111111111111111111111111", "positions_angstrom": [[1.504, 8.781, 12.39], [3.34, 4.998, 10.676], [2.245, 6.961, 6.256], [9.739, 0.756, 5.469], [1.547, 0.819, 11.403], [7.633, 10.472, 10.119], [4.377, 3.445, 7.037], [8.325, 4.834, 6.818], [2.793, 5.748, 7.184], [3.972, 4.904, 6.405], [1.731, 2.239, 9.108], [9.006, 8.667, 5.797], [5.55, 0.036, 12.532], [5.304, 9.217, 13.402], [6.05, 4.673, 9.046], [8.252, 0.564, 11.533], [5.438, 9.182, 6.874], [8.047, 7.608, 6.594], [8.058, 1.578, 7.24], [3.648, 2.26, 10.958], [3.397, 7.565, 10.897], [2.16, 9.079, 8.007], [0.265, 2.458, 7.046], [9.608, 6.411, 8.829], [4.755, 3.789, 8.598], [7.085, 3.871, 9.962], [3.452, 3.828, 13.002], [0.686, 9.974, 11.571], [3.973, 8.956, 6.198], [7.955, 4.797, 12.203], [6.451, 1.424, 7.118], [8.369, 2.201, 11.484], [1.133, 6.731, 15.179], [10.213, 9.863, 7.676], [2.51, 7.48, 12.289], [1.369, 3.485, 11.438], [1.187, 9.284, 5.599], [5.524, 6.032, 9.784], [4.398, 2.646, 12.352], [9.506, 5.06, 7.93], [9.253, 6.164, 10.401], [2.425, 4.607, 11.956], [5.422, 9.258, 8.517], [1.712, 4.614, 7.656], [3.032, 2.526, 6.924], [6.487, 8.022, 6.467], [5.645, 2.652, 6.406], [3.915, 6.324, 9.974], [9.346, 2.083, 6.38], [3.34, 6.514, 8.497], [2.411, 8.58, 6.471], [6.914, 4.845, 7.665], [7.14, 0.299, 12.678], [8.411, 7.38, 8.203], [0.466, 9.386, 10.113], [9.664, 10.389, 12.024], [2.045, 2.183, 10.692], [0.404, 7.352, 8.6], [8.251, 6.157, 5.881], [1.647, 2.975, 7.678], [6.047, 0.08, 6.314], [5.22, 7.64, 13.644], [5.942, 1.275, 8.651], [7.35, 3.463, 11.491], [10.173, 9.781, 6.056], [6.059, 10.408, 9.554], [8.738, 3.546, 5.896], [5.202, 10.346, 10.938], [0.667, 8.96, 8.62], [5.909, 3.181, 12.156], [3.641, 7.324, 13.451], [4.621, 1.23, 13.14], [1.031, 7.947, 17.598], [2.025, 4.412, 25.998], [9.022, 4.406, 26.004], [0.273, 0.271, 25.707], [0.278, 6.996, 27.1], [7.084, 8.034, 23.433], [5.487, 9.431, 23.912], [7.276, 5.521, 25.72], [8.982, 0.151, 22.162], [7.276, 0.272, 25.713], [5.527, 5.852, 27.531], [0.257, 2.993, 25.516], [3.774, 1.743, 27.099], [8.698, 6.853, 23.146], [2.023, 0.603, 27.516], [9.026, 1.623, 23.678], [5.522, 3.04, 27.484], [9.065, 9.355, 23.833], [2.033, 8.296, 27.463], [3.792, 8.245, 25.511], [0.269, 1.744, 27.098], [7.033, 8.957, 18.45], [3.783, 6.998, 27.099], [8.888, 10.374, 20.046], [9.028, 8.293, 27.476], [5.436, 7.026, 23.06], [2.029, 5.856, 27.522], [2.016, 3.042, 27.466], [5.528, 9.658, 25.995], [0.221, 7.993, 23.352], [9.024, 0.598, 27.524], [3.777, 0.272, 25.705], [5.533, 8.294, 27.474], [7.251, 2.8, 23.42], [5.637, 0.274, 22.221], [5.528, 4.407, 26.007], [1.918, 9.402, 23.819], [3.946, 2.941, 23.403], [2.054, 4.13, 23.882], [5.431, 3.94, 20.741], [5.519, 0.598, 27.522], [0.198, 1.284, 21.868], [0.354, 4.055, 21.924], [7.272, 1.744, 27.106], [4.064, 6.121, 17.452], [9.024, 9.657, 25.997], [0.289, 6.529, 21.892], [9.031, 5.85, 27.528], [3.782, 2.993, 25.518], [6.802, 6.077, 17.465], [3.78, 5.52, 25.714], [1.856, 0.073, 22.083], [5.545, 1.544, 23.794], [5.565, 4.083, 23.91], [6.754, 3.709, 19.093], [9.015, 3.041, 27.482], [7.27, 2.991, 25.521], [2.026, 9.662, 25.991], [9.325, 2.666, 19.608], [0.274, 5.518, 25.714], [3.801, 8.138, 23.36], [4.76, 2.186, 21.581], [0.308, 2.653, 23.384], [9.02, 4.145, 23.784], [3.796, 0.649, 17.695], [7.18, 9.37, 21.962], [1.96, 5.403, 22.296], [2.099, 6.878, 23.66], [0.272, 8.243, 25.514], [7.28, 6.998, 27.106], [9.148, 5.241, 22.038], [7.282, 8.242, 25.516], [5.299, 0.268, 19.93], [2.545, 0.81, 20.148], [7.357, 7.851, 10.834], [2.243, 1.656, 23.285], [9.209, 7.204, 16.294], [8.973, 4.125, 17.352], [6.303, 6.736, 12.854], [5.51, 7.373, 15.252], [3.549, 6.765, 19.725], [4.002, 1.186, 19.255], [0.269, 9.287, 21.845], [8.943, 5.362, 19.92], [0.262, 7.826, 16.106], [8.492, 3.957, 18.942], [8.16, 10.211, 18.449], [9.017, 7.373, 12.9], [0.884, 1.294, 16.877], [3.789, 9.742, 22.02], [0.201, 0.758, 15.434], [0.349, 9.414, 15.147], [9.376, 9.865, 17.284], [5.447, 4.537, 15.681], [3.18, 7.129, 21.431], [7.208, 4.195, 21.775], [5.053, 5.83, 19.912], [5.458, 6.011, 16.469], [3.704, 4.419, 21.827], [7.384, 1.152, 18.012], [1.737, 6.025, 12.387], [4.303, 2.911, 19.137], [2.184, 5.816, 19.391], [1.122, 1.388, 14.177], [7.99, 6.65, 11.809], [7.338, 1.409, 21.874], [9.145, 1.364, 15.257], [3.645, 8.266, 18.992]]}, "structure_after_r2SCAN": {"cell_angstrom": [10.5, 10.5, 33.0], "elements": "O O O O O O Si Si Si O O O Si O Si Si Si Si O O O O O Si O O O Si O O Si O O O Si O O O Si O O Si O O O O O Si Si O Si O O O O O Si O O Si O Si O Si Si Si O O Si O O O O Hf Hf O Hf Hf O O Hf O O O Hf O O O O O O O Hf O Hf O O O O O Hf Hf O O O Hf Hf Hf O Hf O Hf O O O Hf O Hf O O O O O Hf O O O O O Hf O O Hf O Hf O O O Hf O O Hf Hf O O O O O O O O O Tc Tc O O Tc Tc Tc O O O Tc O O O O O O Tc O O O O O O Tc O O O", "tags": "110011000000110100011000011101011011011011000001000010111000010101010111122221121222212121222121212221222112111121121212212111122212111111112212111111111111111111111111111111111111", "positions_angstrom": [[1.496, 8.786, 12.382], [3.336, 5.0, 10.678], [2.245, 6.961, 6.256], [9.739, 0.756, 5.469], [1.524, 0.84, 11.436], [7.629, 10.472, 10.116], [4.377, 3.445, 7.037], [8.325, 4.834, 6.818], [2.793, 5.748, 7.184], [3.972, 4.904, 6.405], [1.731, 2.239, 9.108], [9.006, 8.667, 5.797], [5.541, 0.04, 12.525], [5.288, 9.212, 13.371], [6.05, 4.673, 9.046], [8.242, 0.564, 11.531], [5.438, 9.182, 6.874], [8.047, 7.608, 6.594], [8.058, 1.578, 7.24], [3.635, 2.258, 10.957], [3.383, 7.562, 10.899], [2.16, 9.079, 8.007], [0.265, 2.458, 7.046], [9.608, 6.411, 8.829], [4.755, 3.789, 8.598], [7.089, 3.877, 9.961], [3.444, 3.828, 12.994], [0.676, 9.98, 11.572], [3.973, 8.956, 6.198], [7.953, 4.806, 12.205], [6.451, 1.424, 7.118], [8.359, 2.201, 11.486], [0.88, 7.292, 15.078], [10.213, 9.863, 7.676], [2.496, 7.479, 12.293], [1.363, 3.495, 11.423], [1.187, 9.284, 5.599], [5.523, 6.027, 9.791], [4.389, 2.647, 12.348], [9.506, 5.06, 7.93], [9.235, 6.16, 10.4], [2.416, 4.611, 11.956], [5.422, 9.258, 8.517], [1.712, 4.614, 7.656], [3.032, 2.526, 6.924], [6.487, 8.022, 6.467], [5.645, 2.652, 6.406], [3.911, 6.325, 9.977], [9.346, 2.083, 6.38], [3.34, 6.514, 8.497], [2.411, 8.58, 6.471], [6.914, 4.845, 7.665], [7.13, 0.297, 12.674], [8.411, 7.38, 8.203], [0.472, 9.412, 10.104], [9.65, 10.385, 12.02], [2.033, 2.185, 10.696], [0.404, 7.352, 8.6], [8.251, 6.157, 5.881], [1.647, 2.975, 7.678], [6.047, 0.08, 6.314], [5.209, 7.639, 13.625], [5.942, 1.275, 8.651], [7.343, 3.464, 11.49], [10.173, 9.781, 6.056], [6.058, 10.408, 9.55], [8.738, 3.546, 5.896], [5.196, 10.357, 10.929], [0.667, 8.96, 8.62], [5.895, 3.188, 12.135], [3.632, 7.312, 13.447], [4.616, 1.234, 13.134], [0.372, 8.073, 17.61], [1.438, 4.334, 25.888], [8.436, 4.328, 25.894], [-0.313, 0.192, 25.596], [-0.308, 6.917, 26.989], [6.491, 7.973, 23.316], [4.901, 9.367, 23.796], [6.69, 5.443, 25.609], [8.397, 0.091, 22.057], [6.69, 0.194, 25.603], [4.941, 5.773, 27.42], [-0.329, 2.914, 25.405], [3.188, 1.664, 26.989], [8.088, 6.787, 23.013], [1.437, 0.524, 27.406], [8.439, 1.551, 23.571], [4.935, 2.962, 27.374], [8.476, 9.28, 23.721], [1.447, 8.217, 27.352], [3.206, 8.166, 25.401], [-0.317, 1.665, 26.988], [6.774, 8.894, 18.104], [3.197, 6.919, 26.988], [8.337, 10.345, 19.935], [8.442, 8.214, 27.366], [4.833, 6.976, 22.917], [1.443, 5.777, 27.412], [1.43, 2.964, 27.355], [4.942, 9.579, 25.884], [-0.366, 7.934, 23.237], [8.438, 0.519, 27.414], [3.191, 0.194, 25.594], [4.947, 8.215, 27.364], [6.665, 2.727, 23.311], [5.052, 0.204, 22.091], [4.941, 4.328, 25.897], [1.334, 9.338, 23.706], [3.36, 2.881, 23.291], [1.474, 4.061, 23.772], [4.864, 3.848, 20.618], [4.933, 0.519, 27.412], [-0.386, 1.22, 21.771], [-0.23, 3.986, 21.813], [6.686, 1.665, 26.996], [3.864, 5.966, 17.132], [8.438, 9.578, 25.887], [-0.295, 6.453, 21.811], [8.445, 5.772, 27.418], [3.196, 2.915, 25.408], [6.552, 6.129, 17.606], [3.194, 5.441, 25.604], [1.274, 0.015, 21.975], [4.946, 1.473, 23.668], [4.975, 4.016, 23.791], [6.203, 3.653, 18.98], [8.429, 2.962, 27.372], [6.684, 2.912, 25.411], [1.44, 9.583, 25.881], [8.77, 2.615, 19.461], [-0.312, 5.44, 25.603], [3.218, 8.081, 23.251], [4.188, 2.131, 21.461], [-0.278, 2.586, 23.274], [8.44, 4.076, 23.676], [3.136, 0.564, 17.583], [6.595, 9.306, 21.846], [1.376, 5.328, 22.195], [1.548, 6.814, 23.528], [-0.314, 8.165, 25.403], [6.694, 6.919, 26.996], [8.559, 5.171, 21.934], [6.696, 8.163, 25.406], [4.698, 0.202, 19.797], [1.958, 0.783, 20.056], [7.386, 7.884, 10.827], [1.666, 1.594, 23.17], [8.815, 7.782, 15.779], [8.427, 4.104, 17.23], [6.288, 6.742, 12.808], [5.529, 7.369, 15.224], [3.053, 6.676, 19.549], [3.4, 1.123, 19.125], [-0.308, 9.22, 21.738], [8.388, 5.305, 19.82], [-0.096, 8.296, 16.007], [7.942, 3.917, 18.816], [7.751, 10.249, 18.28], [9.011, 7.363, 12.884], [0.336, 1.894, 17.04], [3.2, 9.665, 21.892], [-0.121, 1.276, 15.541], [0.328, 9.973, 15.269], [9.093, 10.142, 17.195], [5.622, 4.526, 15.6], [2.534, 7.051, 21.209], [6.629, 4.108, 21.664], [4.551, 5.77, 19.787], [5.395, 5.974, 16.399], [3.118, 4.365, 21.686], [6.849, 1.119, 17.882], [1.728, 6.025, 12.393], [3.74, 2.838, 18.998], [1.793, 5.728, 18.966], [0.804, 2.046, 14.369], [7.976, 6.657, 11.798], [6.751, 1.34, 21.766], [8.77, 1.638, 15.218], [3.246, 8.125, 18.74]]}, "run_times": ["melt and quench of 2 cells with the learned potential PET-MAD, 64 runs (180 atoms): 2,883 to 8,793 s each on 4 vCPUs (AMD EPYC, Intel Xeon).", "r²SCAN relaxation, 114 runs (180 atoms): 167 to 1,161 s each on 16 vCPUs (AMD EPYC, Intel Xeon).", "HSE06 single point, 4 runs (180 atoms): 916 to 1,909 s each on 16 vCPUs (AMD EPYC, Intel Xeon).", "r²SCAN relaxation (180 atoms): 895 s on 16 vCPUs (AMD EPYC)."]}